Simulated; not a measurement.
{"formula": "Sr2Ni2Ag", "space_group": "Immm", "property": "relaxed structure and formation energy", "method": {"name": "r²SCAN", "program": "dft", "known_error": "On alloys and other crystals with few anions or none in our tests, it missed measured formation enthalpies by 0.05 eV per atom and volumes by 1.5% on average. Its competing phases and elements may have used any of our builds. Put on one zero, their energies agreed within 0.13 meV per atom in nine of ten, but about one magnetic run in fifty ended in another state."}, "notes": ["A learned potential took the relaxation's first steps, and DFT finished it. No distortion of lower symmetry was looked for, except any that an order of spins or orbitals brings, so the crystal may be unstable against one.", "The hull is built from a list of measured and predicted phases of these elements, in the same method. Most of those were relaxed by a learned potential and then loosely by DFT, which in a few left the potential's cell as it was.", "In our tests the cohesive energies of 22 transition metals missed by 0.4 eV per atom on average, and a compound carries its elements' errors in proportion.", "The states at the Fermi level are averaged over about 0.1 eV.", "The formation energy is relative to fcc Sr (ferromagnetic in r²SCAN, unlike the real metal; the moments lower that metal by about 8 meV per Sr atom), ferromagnetic fcc Ni and fcc Ag.", "Our list of phases has no other structure of this formula, so none was compared."], "structure": {"cell": {"a": 4.495, "b": 5.38, "c": 9.141}, "sites": [["Sr", "4i", 0, 0, 0.3008], ["Ni", "4g", 0, 0.274, 0], ["Ag", "2b", 0, 0.5, 0.5]], "relaxed_in": "r²SCAN", "before_relaxation": {"source": "a guess, made by putting other elements into a structure that a learned potential had relaxed, and scaling its cell", "space_group": "Immm", "cell": {"a": 4.566, "b": 5.729, "c": 8.496}, "sites": [["Sr", "4i", 0, 0, 0.2998], ["Ni", "4g", 0, 0.2689, 0], ["Ag", "2b", 0, 0.5, 0.5]]}}, "values": {"formation_energy_eV_per_atom": -0.001, "energy_above_hull_meV_per_atom": 139, "cohesive_energy_eV_per_atom": 3.15, "band_gap_eV": 0.0, "states_at_fermi_level_per_eV_per_atom": 0.46, "unenhanced_sommerfeld_coefficient_mJ_per_K2_per_mol_of_atoms": 1.07, "density_g_per_cm3": 6.02, "volume_Å3_per_atom": 22.1, "magnetic_order": "none", "dimensions_of_bonding": 3, "is_polar": false, "nearest_neighbours_Å": {"Ni–Ni": 2.43, "Ni–Ag": 2.69, "Sr–Ni": 3.12}, "neighbours": {"Sr": "6 Ni (2 at 3.12 and 4 at 3.14 Å), 4 Ag (2 at 3.25 and 2 at 3.55 Å) and 5 Sr (4 at 3.63 and 1 at 3.64 Å)", "Ni": "2 Ni at 2.43 and 2.95 Å, 2 Ag at 2.69 Å and 6 Sr (2 at 3.12 and 4 at 3.14 Å)", "Ag": "4 Ni at 2.69 Å and 8 Sr (4 at 3.25 and 4 at 3.55 Å) [icosahedron]"}, "lowest_mixture_of_other_formulas": [{"formula": "Sr2Ni3", "space_group": "P-3m1", "share_of_atoms": 0.5, "formation_energy_eV_per_atom": -0.048, "structure_is_from": "OQMD"}, {"formula": "SrAg", "space_group": "Pnma", "share_of_atoms": 0.4, "formation_energy_eV_per_atom": -0.289, "structure_is_from": "the Materials Project"}, {"formula": "Ni", "share_of_atoms": 0.1}], "energy_above_that_mixture_meV_per_atom": 139}, "notes_on_the_results": {"notes": ["No state is clearly lower than this one, of those found from 12 collinear starts."]}, "run_times": {"relaxation_and_ground_state": ["The learned potential PET-OMat, first guess at the structure, which DFT may not use (5 atoms): 8 s on 4 vCPUs (AMD EPYC).", "r²SCAN single point, 12 runs: from 7 s (5 atoms, 300 k-points, light settings) to 32 s (10 atoms, 150 k-points, spin-polarised, light settings) on 4 vCPUs (AMD EPYC), summing to 3.1 min.", "r²SCAN single point, 7 runs (10 atoms, spin-polarised): from 12 s (192 k-points, light settings) to 23 s (432 k-points) on 16 vCPUs (AMD EPYC), summing to 2.0 min.", "r²SCAN relaxation (5 atoms, 432 k-points, 6 steps): 20 s on 4 vCPUs (AMD EPYC).", "r²SCAN single point with band energies (5 atoms, 432 k-points, bands at 326 k-points): 20 s on 4 vCPUs (AMD EPYC).", "Together these used 47 vCPU-minutes."]}}